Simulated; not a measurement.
{"what": "the O 1s XPS line, atom by atom", "series": ["the O 1s line in this stack, by the atom's bonds and depth, with typical atoms of the commonest and the most unlike bondings", "the core lines of amorphous ZrO₂ between electrodes, by the electrode", "the O 1s line of O in each bonding at an interface, from that of the amorphous ZrO₂ there, by the stack"], "stack": "amorphous ZrO₂ between TiN(001) electrodes", "model": "The clean cell has 286 atoms and an area of 116 Å², with sides of 10.8 and 10.8 Å. It repeats the electrode and the oxide with no vacuum, so it's a shorted capacitor with two interfaces, whose outer planes of metal are 19.0 Å apart. The electrode is 5 atomic planes of rock-salt TiN(001). It has r²SCAN's lattice. The oxide has its exact formula, with no further oxygen for the electrode. So thin a glass lies partly in layers along the electrodes. The learned potential PET-MAD melted the oxide and cooled it over 19 ps to its bulk's density, with springs that kept the electrode whole and the layers from mixing. r²SCAN took the lowest of 2 such stacks, moved oxygen between its faces and its middle to let out a frozen charge, tried 28 local disturbances on it (none of the last round lowered it by over 0.06 eV), and relaxed its atoms and period. It is one model, and a real interface has many structures. A barrier comes from a straight line through the oxide's inner potentials, extended towards the metal, though in a glass they can bend. ", "method": "XPS binding energies by ΔSCF in VASP 6.6.1, with plane waves to 420 eV and PAW potentials, in the meta-GGA r²SCAN, the meta-GGA LAK and the GGA PBEsol, each self-consistent. A binding energy is the total energy with one core electron taken from one atom, less the ground state's, with the atoms held. The valence electrons relax about the hole. The hole is spherical and has no spin, and the other core electrons are frozen, so there are no multiplets, spin–orbit splittings, satellites or widths. The structures were relaxed beforehand in our DFT code's r²SCAN. The runs have the one k-point (¼, ¼, 0), 0.2 eV of Gaussian smearing and no spin. The electron goes to the Fermi level, so the cell stays neutral. The hole's periodic images are removed by this study's own model of a Gaussian charge between grounded plates, with the oxide's calculated optical permittivity. The metal's electrons screen the hole, partly on its own atom, whose gain is counted in the bands within about 1 eV of the Fermi level. Holes are made only in the metal and within about 5.5 Å of it, since in so small a cell a further one and its images can pull the oxide's conduction band down to the Fermi level. The PAW files are N, O, Ti_sv and Zr_sv. Where mixing didn't settle, a run went on by direct minimisation, and any error from FEXCP is that first try's.", "known_errors": "Against measurements, this study's HSE06 values (r²SCAN's at metals) were off on average by 0.32 eV (28.4%) in 55 shifts of atoms at interfaces or defects (with the right sign in 50 of the 51 of 0.3 eV or more), 0.33 eV (12.1%) in 16 shifts between layers (with the right sign in 16 of the 16 of 0.3 eV or more) and 0.42 eV (42% of a typical shift of 1 eV) in 38 lines counted from another element's or from a metal's Fermi level. Our marks are 25% with nine right signs in ten for each of the first two groups, and 0.5 eV for the third. By those, the first misses. Without GeO₂'s values, whose miss led us to change Ge's PAW file, the first group was 0.29 eV (26.6%) off, and the first misses. 49 more measured values have no calculated one. A measured peak's assignment to a bonding is itself often inferred, and some were measured on another shell, as Ga's and Ge's 3d. Of the shifts in the first two groups, O's 12 were 0.50 eV (32.1%) off. As a test of the frozen core, HSE06's shifts between gas molecules were set against all-electron ΔSCF in PySCF: O 1s was, on average over 15 shifts, 0.02 eV (1%) off. The oxide's binding energies include this model's interface dipole, and are probably too high: against 18 measurements, such stacks' barriers for electrons in our DFT code's HSE06 were 0.8 eV off on average (25%) with oxidised interfaces and 1.3 eV (42%) with stoichiometric ones, mostly too low. In r²SCAN, in two stacks on Ru, a 4 × 4 mesh of k-points lowered the metal's line by 0.12 to 0.13 eV, which can be most of a metal atom's shift, and six of the oxide's by up to 0.06 eV (6% of a shift of 1 eV). In four stacks, twice the area moved eight of the oxide's lines by −0.07 to +0.12 eV. It raised most those whose hole draws part of an electron into the oxide, as happens where the barrier is low. ", "conventions": "A shift is positive where the binding energy is higher, and counts from a layer's mean line in the clean stack: O 1s from that of the amorphous ZrO₂. A mean line is that of the layer's regular inner atoms, with their mean initial state and the mean screening of up to three of them. In the oxide they are those 3 to 5.5 Å from the metal, which screens them more than it would a thick film, and so unevenly that this zero is uncertain by a few tenths of an eV. A shift's initial-state part is that of the core's Kohn–Sham level in the ground state, and its final-state part is the rest, which comes from how the hole is screened. Each binding energy is calculated as a difference from the same line in a gas, and put on an absolute scale by the measured O 1s at 539.9 eV in H₂O (as given in Huang, J. Chem. Theory Comput., 20, 7990, 2024). A shift uses no measured value. Bader charges are our DFT code's, in r²SCAN, without the hole. Atoms keep their numbers in the clean stack. A depth counts from the plane that divides two layers, which an interface's own atoms can lie on either side of.", "mean_lines": [{"line": "O 1s", "layer": "amorphous ZrO₂", "inner_atoms": 28, "of_which_a_hole_counts_in_the_mean": 3, "shift_eV": "the zero", "O 1s binding energy from the Fermi level, eV": {"r²SCAN": 530.84, "LAK": 530.83, "PBEsol": 530.88}, "standard_deviation_of_their_initial_state_shifts_in_PBEsol_eV": 0.29, "part of the line that is screening by the other layers, in the continuum model, eV": -0.28}], "atoms_with_a_hole": [{"atom": "O132", "place": "2.0 Å into the amorphous ZrO₂ from the electrode's outer plane at interface 1", "bonds_angstrom": {"Ti126": 2.071, "Zr251": 2.111, "Zr267": 2.153, "Zr203": 2.156}, "bader_charge": -1.36, "O 1s shift, eV": {"r²SCAN": 0.25, "LAK": 0.22, "PBEsol": 0.27}, "parts_of_PBEsol's_shift_eV": {"initial_state": 0.38, "final_state": -0.11}, "O 1s binding energy from the Fermi level, eV": {"r²SCAN": 531.09, "LAK": 531.05, "PBEsol": 531.15}, "its_gain_of_electrons_with_the_hole_in_r²SCAN": -0.01}, {"atom": "O162", "place": "3.8 Å into the amorphous ZrO₂ from the electrode's outer plane at interface 1", "bonds_angstrom": {"Zr281": 1.937, "Zr203": 2.024}, "bond_angles_degrees": [110], "bader_charge": -1.23, "O 1s shift, eV": {"r²SCAN": -0.97, "LAK": -0.94, "PBEsol": -0.93}, "parts_of_PBEsol's_shift_eV": {"initial_state": -0.79, "final_state": -0.14}, "O 1s binding energy from the Fermi level, eV": {"r²SCAN": 529.87, "LAK": 529.88, "PBEsol": 529.95}, "its_gain_of_electrons_with_the_hole_in_r²SCAN": 0.0}, {"atom": "O138", "place": "4.2 Å into the amorphous ZrO₂ from the electrode's outer plane at interface 1", "bonds_angstrom": {"Zr184": 2.065, "Zr251": 2.077, "Zr230": 2.114}, "bond_angles_degrees": [107, 122, 126], "bader_charge": -1.36, "O 1s shift, eV": {"r²SCAN": 0.33, "LAK": 0.34, "PBEsol": 0.27}, "parts_of_PBEsol's_shift_eV": {"initial_state": 0.18, "final_state": 0.09}, "O 1s binding energy from the Fermi level, eV": {"r²SCAN": 531.17, "LAK": 531.17, "PBEsol": 531.14}, "its_gain_of_electrons_with_the_hole_in_r²SCAN": 0.0}, {"atom": "O136", "place": "4.3 Å into the amorphous ZrO₂ from the electrode's outer plane at interface 1", "bonds_angstrom": {"Zr267": 2.056, "Zr230": 2.101, "Zr158": 2.215}, "bond_angles_degrees": [116, 120, 125], "bader_charge": -1.35, "O 1s shift, eV": {"r²SCAN": 0.12, "LAK": 0.14, "PBEsol": 0.08}, "parts_of_PBEsol's_shift_eV": {"initial_state": 0.05, "final_state": 0.03}, "O 1s binding energy from the Fermi level, eV": {"r²SCAN": 530.97, "LAK": 530.97, "PBEsol": 530.95}, "its_gain_of_electrons_with_the_hole_in_r²SCAN": 0.0}, {"atom": "O174", "place": "4.4 Å into the amorphous ZrO₂ from the electrode's outer plane at interface 2", "bonds_angstrom": {"Zr259": 2.051, "Zr148": 2.29, "Zr223": 2.455, "Zr202": 2.505}, "bader_charge": -1.34, "O 1s shift, eV": {"r²SCAN": -0.33, "LAK": -0.34, "PBEsol": -0.31}, "parts_of_PBEsol's_shift_eV": {"initial_state": -0.19, "final_state": -0.12}, "O 1s binding energy from the Fermi level, eV": {"r²SCAN": 530.51, "LAK": 530.49, "PBEsol": 530.57}, "its_gain_of_electrons_with_the_hole_in_r²SCAN": 0.0}, {"atom": "O254", "place": "2.0 Å into the amorphous ZrO₂ from the electrode's outer plane at interface 2", "bonds_angstrom": {"Zr223": 1.992, "Ti15": 2.03, "Zr159": 2.162}, "bond_angles_degrees": [100, 105, 154], "bader_charge": -1.29, "O 1s shift, eV": {"r²SCAN": -0.38, "LAK": -0.36, "PBEsol": -0.36}, "parts_of_PBEsol's_shift_eV": {"initial_state": -0.13, "final_state": -0.23}, "O 1s binding energy from the Fermi level, eV": {"r²SCAN": 530.46, "LAK": 530.47, "PBEsol": 530.51}, "its_gain_of_electrons_with_the_hole_in_r²SCAN": -0.01}], "agreement_of_the_functionals_on_those_shifts": {"margin": 0.1, "all methods": {"on_each_atom's_sign": {"agree": 5, "disagree": 0, "too_close_to_tell": 1}, "on_each_pair's_order": {"agree": 12, "disagree": 0, "too_close_to_tell": 3}}, "LAK against r²SCAN": {"on_each_atom's_sign": {"agree": 6, "disagree": 0}, "on_each_pair's_order": {"agree": 12, "disagree": 0, "too_close_to_tell": 3}, "mean_difference": 0.00667, "mean_absolute_difference_as_percent_of_the_mean_size": 5.0, "mean_absolute_difference_in_changes_between_atoms_as_percent_of_their_mean_size": 4.5}, "PBEsol against r²SCAN": {"on_each_atom's_sign": {"agree": 5, "disagree": 0, "too_close_to_tell": 1}, "on_each_pair's_order": {"agree": 13, "disagree": 0, "too_close_to_tell": 2}, "mean_difference": 0.0, "mean_absolute_difference_as_percent_of_the_mean_size": 8.4, "mean_absolute_difference_in_changes_between_atoms_as_percent_of_their_mean_size": 7.7}}, "PBEsol's initial-state shifts of all the O atoms, with no hole": [{"layer": "amorphous ZrO₂", "bonded_to": "two Zr and one Ti", "atoms": 9, "mean_eV": -0.11, "range_eV": [-0.31, 0.04]}, {"layer": "amorphous ZrO₂", "bonded_to": "three Zr and one Ti", "atoms": 16, "mean_eV": 0.39, "range_eV": [0.12, 0.67]}, {"layer": "amorphous ZrO₂", "bonded_to": "two Zr", "atoms": 4, "mean_eV": -0.5, "range_eV": [-0.79, -0.18]}, {"layer": "amorphous ZrO₂", "bonded_to": "three Zr", "atoms": 40, "mean_eV": -0.02, "range_eV": [-0.33, 0.25]}, {"layer": "amorphous ZrO₂", "bonded_to": "four Zr", "atoms": 34, "mean_eV": 0.21, "range_eV": [-0.19, 0.72]}, {"layer": "amorphous ZrO₂", "bonded_to": "five Zr", "atoms": 1, "mean_eV": -0.3}], "median minutes for one hole on 32 CPUs, with each functional starting from the last one's orbitals": {"PBEsol": 13.5, "r²SCAN": 9.3, "LAK": 8.1}, "run_times": ["single points of the ground state in VASP, in PBEsol, then r²SCAN, then LAK (286 atoms): 2,595 s on 32 vCPUs (AMD EPYC).", "single points with a core hole in VASP, in PBEsol, then r²SCAN, then LAK, 6 runs (286 atoms): 1,200 to 2,037 s each on 32 vCPUs (AMD EPYC, Intel Xeon)."]}